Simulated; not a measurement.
{"formula": "Rb2CaGeI6", "space_group": "Fm-3m", "property": "relaxed structure and formation energy", "method": {"name": "r²SCAN+rVV10", "program": "our DFT code"}, "notes": ["A learned potential took the relaxation's first steps, and DFT finished it. No distortion of lower symmetry was looked for, except any that an order of spins or orbitals brings, so the crystal may be unstable against one.", "The values with spin–orbit coupling rest on a further run, with no atom moved. All the others leave it out. In our tests on six compounds, our DFT code and VASP differed by 0.01 eV per atom on average in the coupling's effect on the formation energy.", "The hull is built from a list of measured and predicted phases of these elements, in the same method. Most of those were relaxed by a learned potential and then loosely by DFT, which in a few left the potential's cell as it was.", "The formation energy is relative to bcc Rb, fcc Ca, diamond Ge and solid I₂.", "Our list of phases has no other structure of this formula, so none was compared.", "The gap of a halide in r²SCAN+rVV10 is typically 25 to 35% too narrow, by our tests.", "With spin–orbit coupling a gap in r²SCAN+rVV10 is usually too narrow, so it needn't be nearer the real one than the gap without."], "values": {"formation_energy_eV_per_atom": -1.275, "energy_above_hull_meV_per_atom": 80, "cohesive_energy_eV_per_atom": 2.94, "band_gap_eV": 2.97, "gap_is_direct": true, "least_direct_gap_eV": 2.97, "density_g_per_cm3": 4.03, "volume_Å3_per_atom": 43.02, "magnetic_order": "none", "formation_energy_with_spin_orbit_eV_per_atom": -1.26, "band_gap_with_spin_orbit_eV": 2.78, "least_direct_gap_with_spin_orbit_eV": 2.8, "dimensions_of_bonding": 3, "is_polar": false, "nearest_neighbours_Å": {"Ge–I": 2.94, "Ca–I": 3.05, "Rb–I": 4.24}, "neighbours": {"Rb": "12 I at 4.24 Å [RbI₁₂ cuboctahedron]", "Ca": "6 I at 3.05 Å [CaI₆ octahedron]", "Ge": "6 I at 2.94 Å [GeI₆ octahedron]", "I": "1 Ge at 2.94 Å, 1 Ca at 3.05 Å and 4 Rb at 4.24 Å"}, "lowest_mixture_of_other_formulas": [{"formula": "RbCaI3", "space_group": "Pnma", "share_of_atoms": 0.5, "formation_energy_eV_per_atom": -1.82, "structure_is_from": "the Materials Project"}, {"formula": "RbGeI3", "space_group": "P2_12_12_1", "share_of_atoms": 0.5, "formation_energy_eV_per_atom": -0.89, "structure_is_from": "the Materials Project"}], "energy_above_that_mixture_meV_per_atom": 80}, "structure": {"cell": {"a": 11.983}, "sites": [["Rb", "8c", 0.25, 0.25, 0.25], ["Ca", "4a", 0, 0, 0], ["Ge", "4b", 0.5, 0.5, 0.5], ["I", "24e", 0.2545, 0, 0]], "relaxed_in": "r²SCAN+rVV10", "before_relaxation": {"source": "a calculated one from the Alexandria database", "space_group": "Fm-3m", "cell": {"a": 12.196}, "sites": [["Rb", "8c", 0.25, 0.25, 0.25], ["Ca", "4a", 0, 0, 0], ["Ge", "4b", 0.5, 0.5, 0.5], ["I", "24e", 0.2543, 0, 0]]}}, "notes_on_the_results": {"notes": ["Through its 6 I, Ca shares corners with 6 Ge. Through its 6 I, Ge shares corners with 6 Ca. That count leaves out Rb.", "No moments survive from a start with parallel spins.", "The band gap is direct, at L."], "on_the_method": {"known_error": "On compounds with a large volume per atom in our tests, it missed measured formation enthalpies by 0.06 eV per atom and volumes by 1.7% on average. Its competing phases and elements may have used any of our builds. Put on one zero, their energies agreed within 0.13 meV per atom in nine of ten, but about one magnetic run in fifty ended in another state."}}, "run_times": {"relaxation_and_ground_state": ["The learned potential PET-MAD, first guess at the structure, which DFT may not use (10 atoms): 10 s on 4 vCPUs (AMD EPYC).", "Our DFT code, r²SCAN+rVV10 single point, 2 runs (10 atoms): 7 s (16 k-points) and 14 s (3×3×3 k-mesh, spin-polarised) on 4 vCPUs (Intel Xeon).", "Our DFT code, r²SCAN+rVV10 relaxation (10 atoms, 3×3×3 k-mesh, 5 steps): 14 s on 4 vCPUs (Intel Xeon).", "Our DFT code, r²SCAN+rVV10 relaxation (10 atoms, 5×5×5 k-mesh, 2 steps): 8 s on 16 vCPUs (Intel Xeon).", "Our DFT code, r²SCAN+rVV10 single point with band energies, 2 runs (10 atoms, 3×3×3 k-mesh): 16 s (bands at 22 k-points) and 19 s (bands at 25 k-points) on 4 vCPUs (Intel Xeon).", "Our DFT code, r²SCAN+rVV10+SOC single point with band energies, 2 runs (10 atoms, 16 k-points): 8 s (with a search for the band edges over many further k-points) and 11 s (bands at 7 k-points) on 16 vCPUs (Intel Xeon).", "Together these used 13 vCPU-minutes."]}}